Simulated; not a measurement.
{"formula": "BaGdO3", "space_group": "Imma", "property": "shifts of the vibrations at Γ with pressure", "method": {"name": "harmonic modes at Γ, from force constants by displacements in r²SCAN, in cells with 2% less and more volume, with the shape and atoms relaxed, in the same magnetic order", "program": "The DFT code, with our own scripts for the modes and their slopes", "known_error": "In our only test on a metal, Sb, the slope was nearly twice the measured one, while in 14 insulators without moments, half of 62 measured slopes, all under 10 cm⁻¹ per GPa, were met within 0.4."}, "notes": ["A Grüneisen parameter is −d ln ν/d ln V, and a slope is that times the frequency over the bulk modulus, both at zero pressure and 0 K.", "In our tests, two codes' Grüneisen parameters differed by up to 0.15 for lines above 170 cm⁻¹, and mostly by up to 0.4 for those from 90 to 150, and none under 90 was compared. For a line near 90 cm⁻¹ that pressure softens fast, they were −5.9 and −4.4.", "In our tests on 20 non-magnetic metals in r²SCAN, 1.5 times the k-points along each axis changed the highest line's Grüneisen parameter by 3% or less in 18, and by 10 and 14% in the other two.", "The k-points can move a metal's low modes far: in our tests a denser mesh raised one by half in one metal, and made a large imaginary one real in another.", "Wavevectors q are in the reciprocal axes of the conventional cell. After ≡ comes the shortest equivalent one.", "The remaining notes are on the crystal's structure and ground state.", "Without a U, r²SCAN can turn an insulating oxide or halide with moments into a metal.", "r²SCAN can choose the wrong magnetic order in a metal."], "caution": "Some of these results are doubtful; see the notes after them.", "values": {"highest_mode_slope_cm-1_per_GPa": 6.6, "highest_mode_gruneisen_parameter": 1.19, "least_gruneisen_parameter_of_modes_from_50_cm-1": 0.32, "modes": [{"frequency_cm-1": 54, "symmetry": "B2g", "allowed_in": "Raman", "gruneisen_parameter": 2.5, "slope_cm-1_per_GPa": 1.3, "kinetic_energy_and_motion": "O 58%, Ba 42%"}, {"frequency_cm-1": 71, "symmetry": "B1g", "allowed_in": "Raman", "gruneisen_parameter": 2.7, "slope_cm-1_per_GPa": 1.9, "kinetic_energy_and_motion": "O 100%"}, {"frequency_cm-1": 85, "symmetry": "B3u", "allowed_in": "infrared", "gruneisen_parameter": 4.4, "slope_cm-1_per_GPa": 3.7, "kinetic_energy_and_motion": "Ba 53%, O 28%, Gd 19%"}, {"frequency_cm-1": 95, "symmetry": "B3g", "allowed_in": "Raman", "gruneisen_parameter": 2.7, "slope_cm-1_per_GPa": 2.5, "kinetic_energy_and_motion": "Ba 99%"}, {"frequency_cm-1": 102, "symmetry": "B2g", "allowed_in": "Raman", "gruneisen_parameter": 1.7, "slope_cm-1_per_GPa": 1.7, "kinetic_energy_and_motion": "Ba 56%, O 44%"}, {"frequency_cm-1": 105, "symmetry": "Ag", "allowed_in": "Raman", "gruneisen_parameter": 2.6, "slope_cm-1_per_GPa": 2.7, "kinetic_energy_and_motion": "Ba 96%"}, {"frequency_cm-1": 105, "symmetry": "B2u", "allowed_in": "infrared", "gruneisen_parameter": 2.7, "slope_cm-1_per_GPa": 2.8, "kinetic_energy_and_motion": "Ba 59%, Gd 27%"}, {"frequency_cm-1": 121, "symmetry": "B1u", "allowed_in": "infrared", "gruneisen_parameter": 2.5, "slope_cm-1_per_GPa": 2.9, "kinetic_energy_and_motion": "Ba 59%, Gd 32%"}, {"frequency_cm-1": 162, "symmetry": "B1u", "allowed_in": "infrared", "gruneisen_parameter": 2.2, "slope_cm-1_per_GPa": 3.5, "kinetic_energy_and_motion": "Gd 97%"}, {"frequency_cm-1": 165, "symmetry": "Au", "allowed_in": "neither Raman nor infrared", "gruneisen_parameter": 1.5, "slope_cm-1_per_GPa": 2.3, "kinetic_energy_and_motion": "Gd 78%, O 22%"}, {"frequency_cm-1": 166, "symmetry": "B2u", "allowed_in": "infrared", "gruneisen_parameter": 1.7, "slope_cm-1_per_GPa": 2.8, "kinetic_energy_and_motion": "Gd 94%"}, {"frequency_cm-1": 170, "symmetry": "B3u", "allowed_in": "infrared", "gruneisen_parameter": 0.76, "slope_cm-1_per_GPa": 1.3, "kinetic_energy_and_motion": "O 85%"}, {"frequency_cm-1": 191, "symmetry": "Ag", "allowed_in": "Raman", "gruneisen_parameter": 1.72, "slope_cm-1_per_GPa": 3.2, "kinetic_energy_and_motion": "O 97%"}, {"frequency_cm-1": 204, "symmetry": "Au", "allowed_in": "neither Raman nor infrared", "gruneisen_parameter": 1.6, "slope_cm-1_per_GPa": 3.2, "kinetic_energy_and_motion": "O 78%, Gd 22%"}, {"frequency_cm-1": 213, "symmetry": "B3u", "allowed_in": "infrared", "gruneisen_parameter": 0.32, "slope_cm-1_per_GPa": 0.7, "kinetic_energy_and_motion": "O 78%, Gd 21%"}, {"frequency_cm-1": 223, "symmetry": "B2u", "allowed_in": "infrared", "gruneisen_parameter": 1.0, "slope_cm-1_per_GPa": 2.2, "kinetic_energy_and_motion": "O 71%, Gd 28%"}, {"frequency_cm-1": 228, "symmetry": "B1u", "allowed_in": "infrared", "gruneisen_parameter": 0.88, "slope_cm-1_per_GPa": 2.0, "kinetic_energy_and_motion": "O 86%"}, {"frequency_cm-1": 263, "symmetry": "B1u", "allowed_in": "infrared", "gruneisen_parameter": 1.79, "slope_cm-1_per_GPa": 4.6, "kinetic_energy_and_motion": "O 93%"}, {"frequency_cm-1": 275, "symmetry": "B2g", "allowed_in": "Raman", "gruneisen_parameter": 0.46, "slope_cm-1_per_GPa": 1.2, "kinetic_energy_and_motion": "O 97%"}, {"frequency_cm-1": 288, "symmetry": "B3g", "allowed_in": "Raman", "gruneisen_parameter": 0.53, "slope_cm-1_per_GPa": 1.5, "kinetic_energy_and_motion": "O 99%"}, {"frequency_cm-1": 306, "symmetry": "Ag", "allowed_in": "Raman", "gruneisen_parameter": 0.96, "slope_cm-1_per_GPa": 2.9, "kinetic_energy_and_motion": "O 100%"}, {"frequency_cm-1": 415, "symmetry": "B3g", "allowed_in": "Raman", "gruneisen_parameter": 2.05, "slope_cm-1_per_GPa": 8.3, "kinetic_energy_and_motion": "O 100%; stretches Gd–O"}, {"frequency_cm-1": 429, "symmetry": "B1g", "allowed_in": "Raman", "gruneisen_parameter": 1.89, "slope_cm-1_per_GPa": 7.9, "kinetic_energy_and_motion": "O 100%; stretches Gd–O"}, {"frequency_cm-1": 441, "symmetry": "B2u", "allowed_in": "infrared", "gruneisen_parameter": 2.28, "slope_cm-1_per_GPa": 9.8, "kinetic_energy_and_motion": "O 95%; stretches Gd–O"}, {"frequency_cm-1": 452, "symmetry": "B3u", "allowed_in": "infrared", "gruneisen_parameter": 1.96, "slope_cm-1_per_GPa": 8.6, "kinetic_energy_and_motion": "O 95%; stretches Gd–O"}, {"frequency_cm-1": 461, "symmetry": "B1u", "allowed_in": "infrared", "gruneisen_parameter": 1.96, "slope_cm-1_per_GPa": 8.8, "kinetic_energy_and_motion": "O 96%; stretches Gd–O"}, {"frequency_cm-1": 569, "symmetry": "B3g", "allowed_in": "Raman", "gruneisen_parameter": 1.19, "slope_cm-1_per_GPa": 6.6, "kinetic_energy_and_motion": "O 100%; stretches Gd–O"}], "bulk_modulus_GPa": 103, "percent_change_of_axes_for_1_percent_of_volume": {"a": 0.37, "b": 0.39, "c": 0.25}}, "structure": {"cell": {"a": 6.159, "b": 8.713, "c": 6.236}, "sites": [["Ba", "4e", 0, 0.25, 0.4918], ["Gd", "4a", 0, 0, 0], ["O", "4e", 0, 0.25, 0.9237], ["O", "8g", 0.25, 0.0431, 0.25]], "relaxed_in": "r²SCAN", "starting_structure": "a guess, made by putting other elements into another crystal's structure, and relaxing or resizing it with learned potentials"}, "ground_state": {"method": "r²SCAN", "program": "dft", "energy_above_hull_meV_per_atom": 121, "magnetic_order": "ferromagnetic"}, "notes_on_the_results": {"notes": ["If it's really a metal, free electrons largely hide the infrared lines.", "Its harmonic spectrum, by frozen waves, has a mode of 24i cm⁻¹ at the zone-boundary point q = (0, 0, 1) ≡ (0, 1, 0), so the crystal may distort at 0 K, and all of this is for the undistorted structure. r²SCAN can invent an imaginary mode in a magnetic metal: in our test it gave a stable ferromagnet (hcp Co) a large one, in two programs."]}, "run_times": {"this_property": ["r²SCAN relaxation in a fixed cell, 6 runs (10 atoms, 8×8×8 k-mesh, spin-polarised): from 18 s (1 step) to 42 s (4 steps) on 16 vCPUs (AMD EPYC), summing to 3.0 min.", "r²SCAN finite-difference Γ-point phonons with their ground state, 3 runs (10 atoms, 8×8×8 k-mesh, spin-polarised): 11 to 20 min each on 16 vCPUs (Intel Xeon), summing to 47 min.", "Together these used 13 vCPU-hours."]}}